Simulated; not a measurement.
{"formula": "CsMgSbS3", "space_group": "P2_1/m", "property": "relaxed structure and formation energy", "method": {"name": "r²SCAN+rVV10", "program": "dft"}, "notes": ["The values with spin–orbit coupling rest on a further run, with no atom moved. All the others leave it out.", "The hull is built from a list of measured and predicted phases of these elements, in the same method. Most of those were relaxed by a learned potential and then loosely by DFT, which in a few left the potential's cell as it was.", "A label such as S1 counts that element's sites, in the structure's order.", "The formation energy is relative to bcc Cs, hcp Mg, rhombohedral Sb and orthorhombic S₈.", "Our list of phases has no other structure of this formula, so none was compared.", "The gap in r²SCAN+rVV10 is typically 20 to 30% too narrow, by our tests."], "structure": {"cell": {"a": 9.494, "b": 4.069, "c": 10.014, "beta": 106.19}, "sites": [["Cs", "2e", 0.1803, 0.25, 0.2189], ["Sb", "2e", 0.6494, 0.25, 0.1338], ["Mg", "2e", 0.0984, 0.25, 0.6024], ["S", "2e", 0.1574, 0.25, 0.8584], ["S", "2e", 0.5671, 0.25, 0.8802], ["S", "2e", 0.829, 0.25, 0.4934]], "relaxed_in": "r²SCAN+rVV10", "before_relaxation": {"source": "a guess, made by putting other elements into a known structure and scaling its cell", "space_group": "P2_1/m", "cell": {"a": 9.586, "b": 4.201, "c": 10.088, "beta": 109.59}, "sites": [["Cs", "2e", 0.2066, 0.25, 0.2379], ["Sb", "2e", 0.6636, 0.25, 0.1285], ["Mg", "2e", 0.0895, 0.25, 0.6106], ["S", "2e", 0.1309, 0.25, 0.8668], ["S", "2e", 0.5365, 0.25, 0.8474], ["S", "2e", 0.8143, 0.25, 0.4664]]}}, "values": {"formation_energy_eV_per_atom": -1.081, "energy_above_hull_meV_per_atom": 83, "cohesive_energy_eV_per_atom": 3.52, "band_gap_eV": 1.88, "gap_is_direct": false, "least_direct_gap_eV": 2.12, "density_g_per_cm3": 3.35, "volume_Å3_per_atom": 30.96, "magnetic_order": "none", "formation_energy_with_spin_orbit_eV_per_atom": -1.076, "band_gap_with_spin_orbit_eV": 1.82, "least_direct_gap_with_spin_orbit_eV": 2.06, "dimensions_of_bonding": 3, "is_polar": false, "nearest_neighbours_Å": {"Mg–S": 2.43, "Sb–S": 2.44, "Cs–S": 3.49}, "neighbours": {"Cs": "7 S at 3.49 to 3.69 Å", "Sb": "5 S (1 at 2.44, 2 at 2.73 and 2 at 2.87 Å) [SbS₅ square pyramid]", "Mg": "4 S (2 at 2.43, 1 at 2.47 and 1 at 2.49 Å) [MgS₄ tetrahedron, angles 101 to 114°]", "S1": "1 Mg at 2.47 Å, 2 Sb at 2.73 Å and 3 Cs (1 at 3.56 and 2 at 3.69 Å)", "S2": "3 Sb (1 at 2.44 and 2 at 2.87 Å) and 2 Cs at 3.49 Å", "S3": "3 Mg (2 at 2.43 and 1 at 2.49 Å) and 2 Cs at 3.55 Å"}, "shortest_distances_of_other_pairs_Å": {"Mg–Mg": 3.11, "Sb–Mg": 3.65, "Sb–Sb": 3.89}, "lowest_mixture_of_other_formulas": [{"formula": "CsSbS2", "space_group": "P-1", "share_of_atoms": 0.667, "formation_energy_eV_per_atom": -0.896, "structure_is_by_analogy": true}, {"formula": "MgS", "space_group": "Fm-3m", "share_of_atoms": 0.333, "formation_energy_eV_per_atom": -1.699, "structure_is_from": "the Materials Project"}], "energy_above_that_mixture_meV_per_atom": 83}, "notes_on_the_results": {"notes": ["DFT reaches this structure both by itself and after a learned potential has taken the relaxation's first steps. No distortion of lower symmetry was looked for, except any that an order of spins or orbitals brings, so the crystal may be unstable against one.", "Through its 5 S, Sb shares edges with 4 Sb, and corners with 2 Mg. Through its 4 S, Mg shares edges with 2 Mg, and corners with 2 Sb and 2 Mg (Mg–S–Mg 114°). That count leaves out Cs.", "The strongest bonds, judged by their lengths, form a three-dimensional network, which would be layers without the Sb–S bonds of 2.87 Å or more.", "The CsSbS₂ in the mixture lies 4 meV per atom below a measured form, which is in space group P2_1/c (COD 1530125).", "No moments survive from a start with parallel spins.", "The band gap is indirect, from a point near k = (0, 0.23, 0.06) to the zone-boundary point k = (0.5, 0, 0). The least direct gap lies at the zone-boundary point k = (0.5, 0, 0). Here k is in the reciprocal axes of the conventional cell."], "on_the_method": {"known_error": "On compounds with a large volume per atom in our tests, it missed measured formation enthalpies by 0.06 eV per atom and volumes by 1.7% on average. Its competing phases and elements may have used any of our builds. Put on one zero, their energies agreed within 0.13 meV per atom in nine of ten, but about one magnetic run in fifty ended in another state."}}, "run_times": {"relaxation_and_ground_state": ["The learned potential PET-MAD, first guess at the structure, which DFT may not use (12 atoms): 14 s on 4 vCPUs (AMD EPYC).", "r²SCAN+rVV10 single point, 3 runs (12 atoms): from 10 s (18 k-points) to 25 s (24 k-points, spin-polarised) on 4 vCPUs (Intel Xeon), summing to 59 s.", "r²SCAN+rVV10 single point (12 atoms, 100 k-points): 8 s on 16 vCPUs (Intel Xeon).", "r²SCAN+rVV10 relaxation (12 atoms, 24 k-points, 10 steps): 11 s on 16 vCPUs (AMD EPYC).", "r²SCAN+rVV10 relaxation (12 atoms, 16 k-points, 10 steps): 33 s on 4 vCPUs (Intel Xeon).", "r²SCAN+rVV10 single point with band energies, 2 runs (12 atoms, 24 k-points): 10 s (bands at 40 k-points) and 11 s (bands at 85 k-points) on 16 vCPUs (Intel Xeon).", "r²SCAN+rVV10 single point with band energies (12 atoms, 24 k-points, bands at 11 k-points): 15 s on 4 vCPUs (Intel Xeon).", "r²SCAN+rVV10+SOC single point with band energies (12 atoms, 18 k-points, bands at 14 k-points): 18 s on 16 vCPUs (Intel Xeon).", "Together these used 24 vCPU-minutes."]}}